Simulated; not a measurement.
{"formula": "CsN2H5S2O6", "space_group": "P2_12_12_1", "property": "band gap", "method": {"name": "HSE06, without phonons or spin–orbit coupling, but for the values that name the coupling", "program": "dft"}, "values": {"band_gap_eV": 7.09, "gap_type": "direct", "valence_top_at": "Γ", "conduction_bottom_at": "Γ", "least_direct_gap_eV": 7.09, "band_gap_with_spin_orbit_eV": 7.09}, "structure": {"cell": {"a": 5.164, "b": 6.158, "c": 24.37}, "sites": [["Cs", "4a", 0.0908, 0.025, 0.3434], ["N", "4a", 0.0183, 0.9932, 0.5411], ["N", "4a", 0.0646, 0.4948, 0.7671], ["H", "4a", 0.041, 0.6378, 0.7465], ["H", "4a", 0.0664, 0.0586, 0.5796], ["H", "4a", 0.0799, 0.8332, 0.5382], ["H", "4a", 0.0956, 0.087, 0.5097], ["H", "4a", 0.2505, 0.4849, 0.7813], ["S", "4a", 0.1444, 0.9819, 0.6817], ["S", "4a", 0.178, 0.4962, 0.4661], ["O", "4a", 0.0973, 0.1612, 0.6428], ["O", "4a", 0.1045, 0.9961, 0.2088], ["O", "4a", 0.0972, 0.7705, 0.657], ["O", "4a", 0.0865, 0.6497, 0.4262], ["O", "4a", 0.1241, 0.27, 0.4538], ["O", "4a", 0.1365, 0.5538, 0.5231]], "relaxed_in": "r²SCAN+rVV10", "starting_structure": "a measured one from the Crystallography Open Database"}, "ground_state": {"method": "r²SCAN+rVV10", "program": "dft", "energy_above_hull_meV_per_atom": 58, "band_gap_eV": 5.88, "magnetic_order": "none"}, "notes_on_the_results": {"notes": ["Spin–orbit coupling doesn't change the gap in r²SCAN on this structure, and so is taken not to change HSE06's."], "on_the_method": {"known_error": "In our tests on 19 crystals other than halides to which it gave over 6 eV, HSE06 missed the measured gap, mostly an edge of absorption, by 0.65 eV on average, and was usually too narrow."}}, "run_times": {"this_property": ["HSE06 single point with band energies (64 atoms, 12 k-points, bands at 6 k-points): 47 s on 32 vCPUs (AMD EPYC).", "r²SCAN single point, 2 runs (64 atoms): 16 s (18 k-points) and 30 s (48 k-points) on 16 vCPUs (AMD EPYC).", "r²SCAN single point with band energies, 2 runs (64 atoms, 18 k-points): 26 s (bands at 9 k-points) and 51 s (bands at 43 k-points) on 16 vCPUs (AMD EPYC).", "r²SCAN+SOC single point with band energies (64 atoms, 18 k-points, with a search for the band edges over many further k-points): 4.5 min on 16 vCPUs (AMD EPYC).", "Together these used 2.2 vCPU-hours.", "Of these, the runs added for a study of the band edges with spin–orbit coupling (methods run: r²SCAN, r²SCAN+SOC) used 1.7 vCPU-hours.", "A calculation may also rest on runs that weren't added for it."]}}